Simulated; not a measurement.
{"formula": "CuPtF6", "space_group": "Cc", "property": "magnetic ground state among collinear orders", "method": {"name": "r²SCAN", "program": "dft", "known_error": "On insulators without a U in our tests, it told rightly whether a magnet has a net moment or is an antiferromagnet in 124 of 135, missed measured ordered moments by 0.4 μB on average, and gave an order to 9 of 22 that really have none. Its competing phases and elements may have used any of our builds. Put on one zero, their energies agreed within 0.13 meV per atom in nine of ten, but about one magnetic run in fifty ended in another state."}, "notes": ["The moments are spins alone, and a site's is that within a sphere whose radius is about 0.4 of its atom's shortest bond.", "A label such as F1 counts that element's sites, in the structure's order.", "The values with spin–orbit coupling rest on a further run, with no atom moved and the spins started along c. All the others leave it out."], "caution": "Some of these results are doubtful; see the notes after them.", "structure": {"cell": {"a": 4.86, "b": 8.463, "c": 9.296, "beta": 90.16}, "sites": [["Cu", "4a", 0, 0.1677, 0], ["Pt", "4a", 0.0138, 0.4823, 0.7496], ["F", "4a", 0.1714, 0.3164, 0.8745], ["F", "4a", 0.1799, 0.355, 0.3713], ["F", "4a", 0.1938, 0.012, 0.3707], ["F", "4a", 0.3429, 0.1747, 0.1251], ["F", "4a", 0.3452, 0.4833, 0.6263], ["F", "4a", 0.3617, 0.1461, 0.6293]], "relaxed_in": "r²SCAN", "starting_structure": "a calculated one from the Alexandria database"}, "values": {"magnetic_order": "ferromagnetic", "kind_of_order_is_decided_in_this_method": false, "net_moment_μB_per_formula_unit": 1.0, "magnetisation_T": 0.12, "site_moments_μB": {"Cu": 0.77, "F1": 0.05, "F2": 0.03, "F4": 0.03, "F5": 0.06}, "with_spin_orbit": {"sizes_of_spin_moments_μB": {"Cu": 0.77}, "net_spin_moment_μB_per_formula_unit": 0.99}, "without_it_on_the_same_k_points": {"sizes_of_spin_moments_μB": {"Cu": 0.77}, "net_spin_moment_μB_per_formula_unit": 1.0}, "list_of_orders_from_another_structure_or_filling": [{"order": "spins opposed in 2/3 of the Cu–Cu pairs at 4.87 Å and 1/3 at 5.42 Å", "energy_meV_per_magnetic_atom": -67}, {"order": "spins opposed in 2/3 of the Cu–Cu pairs at 4.87 Å and 2/3 at 5.42 Å", "energy_meV_per_magnetic_atom": -64}, {"order": "parallel spins", "energy_meV_per_magnetic_atom": 0}, {"order": "spins opposed in none of the Cu–Cu pairs at 4.87 Å and half at 5.42 Å", "energy_meV_per_magnetic_atom": 14.6}]}, "ground_state": {"method": "r²SCAN", "program": "dft", "energy_above_hull_meV_per_atom": 0}, "notes_on_the_results": {"notes": ["Opposed spins lay about as low or lower in the rougher runs, and that order may not have been relaxed in the structure by which parallel spins then gained, so the kind of order isn't decided.", "By their coarse meshes of k-points, the list's energies can be several meV off.", "The crystal's relaxation began in space group P-31c with 16 atoms in the primitive cell, and didn't keep that symmetry.", "This is the lowest state found from 13 collinear starts. The list's distances and energies, per Cu, are from rougher runs with fewer k-points, on the structure to which parallel spins first relaxed. With the two compared states relaxed and with the full k-points, the best other state (spins opposed in none of the pairs at 4.87 Å and all at 5.42 Å) lies 3.1 meV per Cu higher. The list leaves out further states, from −39 up. In the list, the states at 0 and +14.6 are metals.", "Parallel spins gain 213 meV per Cu on leaving the crystal's symmetry, under which the electrons share a degenerate level's orbitals equally. That comes from filling some of those orbitals rather than others, together with the distortion, and mostly from the filling if the atoms hardly move.", "The list is from before parallel spins gained 213 meV per Cu, so its differences hold much of that gain, and aren't couplings of the spins.", "Without a U, the gap in r²SCAN of a compound with moments on an open d shell can be several times too narrow."]}}